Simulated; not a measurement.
{"formula": "Ca2Sc2Sb2O", "space_group": "I4/mmm", "property": "electric field gradients and quadrupole couplings", "method": {"name": "r²SCAN", "program": "dft", "known_error": "In our tests on 74 crystals, none a known magnet or with a U, 83 quadrupole couplings lay typically 10% from the measured ones, but small ones can be far off, and in four salts with nearly degenerate d orbitals Fe's Mössbauer splittings were mostly 1.6 to 3 times too large."}, "notes": ["The gradients are for atoms at rest. Vzz is the tensor's principal value of largest size. A coupling is the size of eQVzz/h, for the isotope's tabulated quadrupole moment Q (Stone, IAEA, INDC(NDS)-0833, 2021).", "Spin–orbit coupling is left out, which can move the gradients at and beside Sb. In our tests it moved some heavy elements' by next to nothing, and Bi's in Bi₂Se₃ by over half."], "caution": "Some of these results are doubtful; see the notes after them.", "values": {"sites": {"Ca": {"Vzz_1e21_V_per_m2": 0.46, "asymmetry": 0.02, "isotope": "43Ca", "quadrupole_coupling_size_MHz": 0.451, "highest_NQR_line_MHz": 0.097}, "Sc": {"Vzz_1e21_V_per_m2": -3.39, "asymmetry": 0.74, "isotope": "45Sc", "quadrupole_coupling_size_MHz": 18.1, "highest_NQR_line_MHz": 3.64}, "Sb": {"Vzz_1e21_V_per_m2": 3.16, "asymmetry": 0.14, "Vzz_axis": "along c (towards a neighbouring Ca)", "isotope": "121Sb", "quadrupole_coupling_size_MHz": 41.4, "highest_NQR_line_MHz": 12.4}, "O": {"Vzz_1e21_V_per_m2": 1.68, "asymmetry": 0.33, "isotope": "17O", "quadrupole_coupling_size_MHz": 1.04, "highest_NQR_line_MHz": 0.305}}}, "structure": {"cell": {"a": 4.397, "c": 16.46}, "sites": [["Ca", "4e", 0, 0, 0.169], ["Sc", "4c", 0, 0.5, 0], ["Sb", "4e", 0, 0, 0.3689], ["O", "2a", 0, 0, 0]], "relaxed_in": "r²SCAN", "starting_structure": "a calculated one from the Alexandria database"}, "ground_state": {"method": "r²SCAN", "program": "dft", "energy_above_hull_meV_per_atom": 25, "magnetic_order": "antiferromagnetic"}, "notes_on_the_results": {"notes": ["By Löwdin's projections, Sb's p orbital along the axis of Vzz holds 1.40 electrons, and the two across it 1.40 each on average. These counts move charge from anions to cations, so they compare only between sites with like neighbours, and to about 0.03 electron. In our tests an imbalance of under 0.2 electron followed the gradient poorly.", "At Ca, Sc and O, a coarser mesh of k-points may change the gradient by up to a quarter, or by 0.04 × 10²¹ V/m² where it is small.", "The gradients are those of the magnetic state, whose order, uneven filling of the orbitals or slight distortion can give a site a gradient or an asymmetry that the structure's symmetry forbids. Where it makes a site's atoms differ, the largest is given. Vzz runs from −3.39 to −3.22 at Sc. An NQR line leaves out the hyperfine field of that order, which would split it.", "The remaining notes are on the crystal's structure and ground state.", "Only some starts reach its moments, and DFT often gives such a metal moments that the real one lacks, so this one's may not be real.", "In its magnetic order, a distortion strains the crystal by up to 0.3%, which is averaged out in the structure that is given."]}, "run_times": {"this_property": ["r²SCAN single point with electric field gradients, 2 runs (14 atoms, spin-polarised): 41 s (288 k-points) and 69 s (600 k-points) on 16 vCPUs (AMD EPYC).", "r²SCAN single point (14 atoms, 288 k-points, spin-polarised): 53 s on 16 vCPUs (Intel Xeon).", "Together these used 43 vCPU-minutes."]}}